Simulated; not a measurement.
{"formula": "HfSnO4", "space_group": "Cmmm", "property": "point defect", "of": {"defect": "Sb on Sn's site"}, "method": {"name": "HSE06 supercell at one k-point, with the atoms held where r²SCAN left them after a search in PBEsol, and corrected for its size", "program": "VASP 6.6.1, with our DFT code for the band gap and the permittivities, and pydefect 0.10.1 for the correction", "known_error": "Twenty donors' levels were 0.13 eV from measured ones on average, but the eight deeper than 0.1 eV were 0.3 off and the worst 1.2."}, "notes": ["Charges from +1 to −1 were calculated, in a supercell of 72 atoms whose images lie 9.6 Å apart. There, at one mean-value k-point, away from Γ, VASP relaxed ten defect structures with PBEsol, and then, with r²SCAN, the best at each charge that the defect held. A relaxation stops, often at its first step in the second functional, once it is predicted to gain under 4 meV more in the first or 8 meV in the second, and that gain is counted. One that runs out of steps may have up to 50 meV left. The size correction (after Kumagai and Oba) uses a static permittivity of 14.2 to 17.7 by axis.", "VASP then ran HSE06 on four of the defect's structures and on the perfect cell, with the atoms held. Those are the states that were stable in r²SCAN or might become so, and the hybrid hasn't tested any other charge. The valence-band top is the perfect cell's highest level, moved by r²SCAN's step from its k-point to the true top, and the gap of 4.1 eV is HSE06's by our DFT code. These values leave out spin–orbit coupling, which hardly changes the ground state's gap.", "Only the nearest neighbours are listed, so longer bonds may be left out.", "The remaining notes are on the crystal's structure and ground state.", "The gap in r²SCAN is typically 20 to 30% too narrow, by our tests."], "caution": "Some of these results are doubtful; see the notes after them.", "values": {"host_band_gap_eV": 4.12, "stable_charges": null, "transition_levels": [{"charges": "+1/-1", "above_valence_band_eV": null, "below_conduction_band_eV": null}]}, "structure": {"cell": {"a": 6.779, "b": 6.831, "c": 3.201}, "sites": [["Hf", "2a", 0, 0, 0], ["Sn", "2c", 0.5, 0, 0.5], ["O", "4h", 0.1957, 0, 0.5], ["O", "4i", 0, 0.3062, 0]], "relaxed_in": "r²SCAN", "starting_structure": "a calculated one, made by putting other elements into a structure from the Materials Project or the Crystallography Open Database and relaxing it with the learned potential PET-OMat"}, "ground_state": {"method": "r²SCAN", "program": "our DFT code", "energy_above_hull_meV_per_atom": 26, "magnetic_order": "none"}, "notes_on_the_results": {"notes": ["As the Fermi level rises through the gap, the defect's charge seems to go from +1 to −1. (+1/−1) isn't settled: at a charge of 0, the study in r²SCAN, with self-interaction taken out, traps its electron, and the hybrid binds it less than that study does, and by under 0.6 eV if at all, on a structure from that study. Whatever that state's energy, the charges +1 and −1 cross 3.62 eV above the valence-band top and 0.50 eV below the conduction-band bottom, so the donor level is at least that deep. The charge of −1 may not be stable at all, since the state at a charge of 0 may lie lower.", "Counting from the valence-band top, the study from r²SCAN's energies, in the same gap, has (+1/0) at 3.46 eV; (0/−1) unsettled at 3.74 eV. That study's energy at a charge of 0 isn't plain r²SCAN's, whose self-interaction tends to spread a carrier. The trapped electron's energy is taken from its orbital, as calculated in the same structure without that carrier. Not all of that study's levels are settled.", "At a charge of +1, it has 6 O at 2.01 Å, where Sn had 6 O at 2.07 Å. At a charge of −1, it has 6 O at 2.19 to 2.25 Å, where Sn had 6 O at 2.07 Å.", "With self-interaction taken out, the study in r²SCAN traps an electron 0.65 eV from the conduction-band bottom, at a charge of 0. Methods can differ by half an eV or more on such a carrier, even on one structure.", "These further numbers aren't settled. A state at a charge of 0 isn't counted, since a carrier is bound less than in r²SCAN with its self-interaction taken out. If it is counted, then by HSE06's own states, at +1, 0 and −1, the metastable (+1/0) lies 0.21 eV below the conduction-band bottom.", "HSE06 often makes so wide a gap too narrow, by a few tenths of an eV or, in the widest, by over 2 eV, so levels may lie further from one edge or both than is given, and one just inside the true gap may be missed."]}, "run_times": {"this_property": ["Our DFT code, r²SCAN single point (6 atoms, 128 k-points): 15 s on 4 vCPUs (AMD EPYC 7R43).", "Our DFT code, HSE06 single point (6 atoms, 64 k-points): 5 s on 16 vCPUs (AMD EPYC).", "Our DFT code, r²SCAN single point with band energies (6 atoms, 250 k-points, bands at 4 k-points): 7 s on 4 vCPUs (Intel Xeon Platinum 8488C).", "Our DFT code, r²SCAN DFPT Γ-point phonons, permittivity and Born charges with their ground state (6 atoms, 128 k-points, further k-points of its own for the field's response): 26 s on 4 vCPUs (Intel Xeon 6975P-C).", "pydefect, finite-size charge corrections, 17 runs: 2 to 5 s each on 4 vCPUs, summing to 45 s.", "Its runs, timed or not, include those on the perfect crystal, and the semilocal search for the defect's structures."]}}